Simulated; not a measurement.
{"formula": "Hf2TiBi2", "space_group": "Cmc2_1", "property": "Bader charges", "method": {"name": "r²SCAN, with Bader's analysis of the density", "program": "our DFT code", "known_error": "In our tests on over 100 crystals, our DFT code's and VASP's mean charges of an element differed by 0.01 e in the median, and by about 0.3 e at most, in perchlorates, where our DFT code's match a calculation with all the electrons."}, "notes": ["Sites are numbered by element in the order of the structure's list, and are given only where an element's atoms differ by 0.05 e or more.", "A Bader charge is not an oxidation state: in a salt it's usually smaller, and in an alloy it also counts how the atoms share the space.", "Our own script averages the atoms' charges, and gives any maximum of the density on a bond between two like atoms of a non-metal or metalloid to those atoms.", "Electrons between the atoms, as in an electride, count as an atom's unless the density has a maximum there.", "The values leave out spin–orbit coupling."], "caution": "The crystal's structure or ground state is in some doubt; see the notes after the results.", "structure": {"cell": {"a": 4.858, "b": 16.004, "c": 5.827}, "sites": [["Hf", "4a", 0, 0.0322, 0], ["Hf", "4a", 0, 0.1604, 0.4865], ["Ti", "4a", 0, 0.3738, 0.2772], ["Bi", "4a", 0, 0.2167, 0.9801], ["Bi", "4a", 0, 0.4372, 0.798]], "relaxed_in": "r²SCAN", "starting_structure": "a calculated one from the Alexandria database"}, "values": {"mean_charges_e": {"Hf": 0.8, "Ti": 0.78, "Bi": -1.19}, "charges_of_unlike_sites_e": {"Hf1": 0.73, "Hf2": 0.87}, "mean_basin_volumes_Å3": {"Hf": 18.8, "Ti": 14.5, "Bi": 30.6}}, "ground_state": {"method": "r²SCAN", "program": "our DFT code", "energy_above_hull_meV_per_atom": 77, "magnetic_order": "ferromagnetic", "kind_of_order_is_decided_in_this_method": false}, "notes_on_the_results": {"notes": ["The remaining notes are on the crystal's structure and ground state.", "The magnetic order is undecided, since the lowest states are too close to rank with confidence. DFT often gives a metal weak moments that the real one lacks, so this one's may not be real."]}, "run_times": {"this_property": ["Our DFT code, r²SCAN single point with Bader charges (10 atoms, 400 k-points, spin-polarised): 87 s on 16 vCPUs (AMD EPYC)."]}}